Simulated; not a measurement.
{"step": "BH3* → BH2* + H*", "face": "Ru(10-15)", "about": "Part of a network of reactions for the thermal atomic layer deposition of Ru on itself. The slab was cut from the crystal at rev-vdW-DF2's lattice (a = 2.711, c = 4.276 Å), and is 7.2 Å thick, with its lowest 50% of atoms held. It has narrow (0001) terraces, between steps of both close-packed sorts. In rev-vdW-DF2's tests of this slab with Cl, CO and an adatom, a finer k-mesh than the energies' moved an energy of adsorption by up to 0.01 eV (0.6%), a wider cell (where the site was the same) by 0.01 eV (0.6%), and more held layers by 0.13 eV (7.0%), where the percentages are of those energies' mean size.", "method": "Plane-wave PAW DFT in our DFT code. rev-vdW-DF2 made the structures and vibrations, from starts that learned potentials proposed, and r²SCAN+rVV10, optB88-vdW and RPBE are single points on those structures. optB88-vdW is close kin to rev-vdW-DF2, so their agreement shows little, and RPBE has no dispersion, so it binds large fragments too weakly. A star marks what is adsorbed. Each fragment is alone in its cell on a clean face, where a film that grows is crowded and rough. Energies are electronic, with no zero-point energy unless they say so. The slab is Ru80, with its lowest 40 atoms held, in a cell of 1.35 nm² by 22.5 Å, with a dipole correction. Its k-mesh is 2×2 shifted for structures and 3×3 for energies, which are extrapolated from a Gaussian smearing of 0.2 eV. Each energy had a search for lower electronic states. rev-vdW-DF2's also tested for a magnet, and the other methods have spin only where it found one. Wavenumbers are with the slab held still, so by the reduced mass the stretch of a bond to one of its atoms is too low, by up to about half where that atom is much the lighter. Reactants and products are each at their lowest found, and apart, from runs that aren't among those timed here. Free molecules and solids were relaxed in rev-vdW-DF2 too, in cells and meshes of their own, and each method has one cutoff for them and the slab. Atoms count as bonded within 1.22 times the sum of their covalent radii plus 0.1 Å, and hollows of different stacking aren't told apart.", "search": "The learned potential PET-MAD began 18 scans and 40 guesses with the bonds half made, and refined the lowest, which it also tried at 24 other places. Another learned potential climbed from 32 copies of the lowest tops. DFT tried 3 of the lowest paths, and a lower one may exist. Moves between sites and conformers are taken to be faster than the step. One calculator jumped between all these structures, which is the likely cause of any warning on its trajectory's energy.", "known_errors": ["Against 15 barriers of small molecules on Ru, Rh, Ir and NiAl, derived from measurements (three are those of functionals that match molecular beams, one of them RPBE), the mean absolute error was 0.41 eV (46% of the mean size) in rev-vdW-DF2, 0.50 (55%) in r²SCAN+rVV10, 0.35 (39%) in optB88-vdW and 0.16 (18%) in RPBE. On average rev-vdW-DF2 put the 7 from the gas 0.56 eV (77%) too low, the 5 splittings on the surface 0.29 eV (31%) too low and the 3 recombinations 0.28 eV (22%) too high. In rev-vdW-DF2, 29 differences between them of over 0.2 eV (0.87 on average) were 58% off, and 86% had the right sign. So rev-vdW-DF2 missed our pass mark (0.2 eV and 25%, with differences under 50% off and 85% right in sign). RPBE met it. Trends between faces are barely tested. No measured case had a halogen, a precursor or a large ligand, or was on Mo or a silicide.", "A random 162 steps were searched again on PET-MAD alone, about three times as hard and from another seed. In rev-vdW-DF2 its top was over 0.1 eV lower (about 14% of a typical barrier) in 24, and that much higher in 11. Only 10 of the lower ones were converged saddles that lead to the products, and those were at most 0.5 eV lower.", "As a test of the program alone, VASP made r²SCAN+rVV10 single points on the same structures for 1099 steps of smaller fragments without spin. Its barriers differed from our DFT code's by a mean 0.004 eV (0.6% of their mean size), and by at most 0.03."], "outcome": "The top is a saddle that was converged on DFT's forces, with a negative curvature along its mode. DFT relaxations from its two sides gave the structures before and after it. Those could stop at 0.05 eV/Å, so either may be a shelf and no true minimum.", "top_above_the_reactants_eV": {"rev-vdW-DF2": 0.05, "r²SCAN+rVV10": 0.04, "optB88-vdW": 0.06, "RPBE": 0.06, "range": "0.02 eV, of values near zero (0.02 eV without RPBE)"}, "top_above_the_free_molecule_eV": {"rev-vdW-DF2": -2.86, "r²SCAN+rVV10": -3.16, "optB88-vdW": -2.57, "RPBE": -2.2, "range": "0.96 eV, 36% of their mean size (0.59 eV without RPBE)", "signs": "agree"}, "reaction_energy_eV": {"rev-vdW-DF2": -0.44, "r²SCAN+rVV10": -0.49, "optB88-vdW": -0.43, "RPBE": -0.46, "range": "0.06 eV, 13% of their mean size (0.06 eV without RPBE)", "signs": "agree"}, "rates": {"about": "By transition-state theory, at kT/h over the highest in free energy of the top and the two sides, with no tunnelling, diffusion or count of equivalent paths. Where two fragments meet, a constant is per site, and is to be multiplied by both coverages. The adsorbate's atoms vibrate harmonically on a rigid slab, with imaginary modes and those under 50 cm⁻¹ raised to that, which understates the entropy of what is loosely bound.", "°C": [200, 300, 400], "forward": {"rev-vdW-DF2_zero_point_change_to_the_top_eV": -0.05, "rev-vdW-DF2_prefactor_over_the_top_at_300_°C_per_s": "9.5e+12", "log10_rate_constant_per_s": {"rev-vdW-DF2": [13.0, 13.0, 13.1], "r²SCAN+rVV10": [13.0, 13.1, 13.1], "optB88-vdW": [12.8, 12.9, 12.9], "RPBE": [12.9, 12.9, 13.0], "range": [0.2, 0.2, 0.2], "range_without_RPBE": [0.2, 0.2, 0.2]}}, "backward": {"rev-vdW-DF2_zero_point_change_to_the_top_eV": 0.0, "rev-vdW-DF2_prefactor_over_the_top_at_300_°C_per_s": "6.6e+12", "log10_rate_constant_per_s": {"rev-vdW-DF2": [7.6, 8.5, 9.2], "r²SCAN+rVV10": [7.1, 8.2, 8.9], "optB88-vdW": [7.5, 8.5, 9.1], "RPBE": [7.2, 8.2, 8.9], "range": [0.5, 0.3, 0.3], "range_without_RPBE": [0.5, 0.3, 0.3]}}, "from_the_gas": {"about": "Of an ideal gas that is trapped at every collision, and then either leaves or takes this step, on 15 sites a nm².", "collisions_per_site_and_s_at_10_Pa": [22000.0, 20000.0, 18000.0], "log10_chance_per_collision": {"rev-vdW-DF2": [0.0, 0.0, 0.0], "r²SCAN+rVV10": [0.0, 0.0, 0.0], "optB88-vdW": [0.0, 0.0, 0.0], "RPBE": [0.0, 0.0, 0.0], "range": [0.0, 0.0, 0.0], "range_without_RPBE": [0.0, 0.0, 0.0]}}}, "in_rev-vdW-DF2": {"apart": {"BH3*": "B to 4 Ru; H to 2 Ru; H to 1 Ru (×2)", "BH2*": "B to 5 Ru; H to 1 Ru", "H*": "H to 2 Ru"}, "along_the_path": {"before": {"eV_against_the_top_on_the_structures_mesh": -0.04, "parting_B1–H4_Å": 1.44, "bonded": "B to 4 Ru; H to 1 Ru (×2); H to 2 Ru"}, "top": {"eV_against_the_top_on_the_structures_mesh": 0.0, "parting_B1–H4_Å": 1.84, "bonded": "B to 4 Ru; H to 1 Ru (×2); H to 2 Ru"}, "after": {"eV_against_the_top_on_the_structures_mesh": -0.46, "parting_B1–H4_Å": 3.44, "bonded": "B to 5 Ru; H to 1 Ru; H to 2 Ru"}}, "at_the_top": {"bonds_to_the_slab_Å": {"B1–Ru(s)": [2.12, 2.24, 2.33, 2.51], "H2–Ru(s)": [1.88], "H3–Ru(s)": [1.93], "H4–Ru(s)": [1.77, 1.9]}, "own_bonds_Å": {"B1–H2": 1.32, "B1–H3": 1.31}, "bader_charge_e": -0.38, "bader_charges_e": {"B1": 0.71, "H2": -0.43, "H3": -0.47, "H4": -0.2}, "work_function_eV": {"clean": 4.87, "with_it": 4.85}, "d_band_centre_of_the_bonded_atoms_when_clean_eV": -1.45, "largest_move_of_a_slab_atom_Å": 0.11, "wavenumbers_cm-1": "399i 260 311 482 523 651 763 843 1198 1349 1730 1748", "structure_Å": "B1 0.00 0.00 0.15; H2 -1.08 -0.23 0.88; H3 0.84 0.45 1.05; H4 0.66 -1.71 0.22; Ru(s) 0.18 -1.53 -1.47; Ru(s) -0.12 1.26 -1.55; Ru(s) -2.16 -0.37 -0.66; Ru(s) 2.06 1.41 -0.10; Ru(s) 2.48 -1.27 -0.13"}}, "notes": ["No barrier was sought between the gas and its adsorbed state."], "run_times": ["a search for a fragment's poses with the learned potential PET-MAD (84 atoms): 149 s on 16 vCPUs (AMD EPYC).", "a search for a step's saddles with the learned potential PET-MAD (84 atoms): 308 s on 16 vCPUs (AMD EPYC).", "rev-vdW-DF2 search for a saddle and its ends in our DFT code, with the learned potential PET-MAD choosing the steps (84 atoms): 1,212 s on 16 vCPUs (AMD EPYC).", "rev-vdW-DF2 relaxation of a slab in our DFT code (80 atoms): 45 s on 16 vCPUs (AMD EPYC).", "rev-vdW-DF2 single point on a slab in our DFT code, with a search for lower electronic states, 3 runs (80 to 84 atoms): 29 to 418 s each on 16 vCPUs (AMD EPYC, Intel Xeon).", "r²SCAN+rVV10 single point on a slab in our DFT code, with a search for lower electronic states, 2 runs (80 to 84 atoms): 156 to 205 s each on 16 vCPUs (AMD EPYC).", "optB88-vdW single point on a slab in our DFT code, with a search for lower electronic states, 2 runs (80 to 84 atoms): 54 to 77 s each on 16 vCPUs (AMD EPYC).", "RPBE single point on a slab in our DFT code, with a search for lower electronic states, 2 runs (80 to 84 atoms): 37 to 46 s each on 16 vCPUs (AMD EPYC).", "searches for saddles and their ends with a learned potential, and not DFT (84 atoms): 20 s on one shared H100.", "rev-vdW-DF2 force constants of an adsorbate by finite differences in our DFT code (84 atoms): 468 s on 16 vCPUs (AMD EPYC)."]}